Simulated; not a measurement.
{"formula": "Y2ZrNiCu2Al3", "space_group": "Amm2", "property": "plasma frequency and Fermi velocity", "method": {"name": "r²SCAN", "program": "The DFT code and BoltzTraP2 26.3.1", "known_error": "In our tests on 28 metals, its plasma frequencies missed the measured ones by 13% in the median and were mostly too high, most of all in the magnets Fe and FeSn, at 1.7 and 2.6 times the measured."}, "notes": ["BoltzTraP2 interpolated the bands from 558 irreducible k-points. The sums over the Fermi surface are at 300 K, without spin–orbit coupling. The plasma frequency is Drude's, unscreened. All electrons are taken to have one mean free path λ, which isn't calculated. Correlations that make electrons heavier are left out."], "structure": {"cell": {"a": 3.944, "b": 11.993, "c": 6.816}, "sites": [["Y", "4d", 0, 0.2053, 0], ["Zr", "2a", 0, 0, 0.3898], ["Ni", "2a", 0, 0, 0.784], ["Cu", "4e", 0.5, 0.1587, 0.2986], ["Al", "2b", 0.5, 0, 0.0328], ["Al", "4e", 0.5, 0.1133, 0.6731]], "relaxed_in": "r²SCAN", "starting_structure": "a calculated one from the Open Quantum Materials Database"}, "values": {"plasma_frequency_eV": 3.28, "rms_fermi_velocity_1e5_m_per_s": 3.23, "resistivity_times_mean_free_path_1e-16_ohm_m2": 15.5, "lowest_plasma_frequency_eV": 2.77, "highest_plasma_frequency_eV": 3.99, "resistivity_times_mean_free_path_along_best_axis_1e-16_ohm_m2": 9.96, "resistivity_times_mean_free_path_along_worst_axis_1e-16_ohm_m2": 22.3}, "ground_state": {"method": "r²SCAN", "program": "dft", "energy_above_hull_meV_per_atom": 30, "magnetic_order": "none"}, "notes_on_the_results": {"notes": ["The plasma frequency is 3.99 eV along a, 2.95 along b and 2.77 along c, with a root mean square of 3.28. On their own k-mesh, these sums have 0.71 states per eV and atom at the Fermi level.", "The resistivity times λ is 9.96 × 10⁻¹⁶ Ω m² along a, 20.5 along b and 22.3 along c, with a harmonic mean of 15.5."]}, "run_times": {"this_property": ["r²SCAN single point with band energies (9 atoms, 300 k-points, bands at 92 k-points): 27 s on 4 vCPUs (AMD EPYC).", "r²SCAN single point with band energies, 4 runs (9 atoms, 300 k-points): from 15 s (bands at 235 k-points) to 20 s (bands at 558 k-points) on 16 vCPUs (AMD EPYC), summing to 72 s.", "BoltzTraP2, band interpolation and Boltzmann transport, 3 runs (9 atoms, 7 bands): from 4 s (235 irreducible k-points) to 5 s (92 irreducible k-points) on 4 vCPUs (AMD EPYC), summing to 13 s.", "Together these used 22 vCPU-minutes."]}}